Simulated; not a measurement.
{"formula": "Y2RhCu", "space_group": "Amm2", "property": "relaxed structure and formation energy", "method": {"name": "r²SCAN", "program": "dft", "known_error": "On alloys and other crystals with few anions or none in our tests, it missed measured formation enthalpies by 0.05 eV per atom and volumes by 1.5% on average. Its competing phases and elements may have used any of our builds. Put on one zero, their energies agreed within 0.13 meV per atom in nine of ten, but about one magnetic run in fifty ended in another state."}, "notes": ["A learned potential took the relaxation's first steps, and DFT finished it. No distortion of lower symmetry was looked for, except any that an order of spins or orbitals brings, so the crystal may be unstable against one.", "The hull is built from a list of measured and predicted phases of these elements, in the same method. Most of those were relaxed by a learned potential and then loosely by DFT, which in a few left the potential's cell as it was.", "In our tests the cohesive energies of 22 transition metals missed by 0.4 eV per atom on average, and a compound carries its elements' errors in proportion.", "The states at the Fermi level are averaged over about 0.1 eV.", "A label such as Y1 counts that element's sites, in the structure's order.", "The formation energy is relative to hcp Y (ferromagnetic in r²SCAN, unlike the real metal; the moments lower that metal by about 40 meV per Y atom), fcc Rh and fcc Cu."], "caution": "Some of these results are doubtful; see the notes after them.", "values": {"formation_energy_eV_per_atom": -0.569, "energy_above_hull_meV_per_atom": 15, "cohesive_energy_eV_per_atom": 4.96, "band_gap_eV": 0.0, "states_at_fermi_level_per_eV_per_atom": 0.71, "unenhanced_sommerfeld_coefficient_mJ_per_K2_per_mol_of_atoms": 1.68, "density_g_per_cm3": 6.7, "volume_Å3_per_atom": 21.34, "magnetic_order": "none", "dimensions_of_bonding": 3, "is_polar": true, "nearest_neighbours_Å": {"Rh–Cu": 2.67, "Y–Cu": 2.91, "Y–Rh": 2.92}, "neighbours": {"Y1": "3 Rh (1 at 2.92 and 2 at 2.97 Å), 4 Cu at 2.96 Å and 6 Y (2 at 3.60 and 4 at 3.69 Å)", "Y2": "3 Cu (2 at 2.91 and 1 at 3.00 Å), 4 Rh at 2.94 Å and 6 Y (2 at 3.60 and 4 at 3.69 Å)", "Rh": "2 Cu at 2.67 Å and 7 Y (1 at 2.92, 4 at 2.94 and 2 at 2.97 Å)", "Cu": "2 Rh at 2.67 Å and 7 Y (2 at 2.91, 4 at 2.96 and 1 at 3.00 Å)"}, "shortest_distances_of_other_pairs_Å": {"Rh–Rh": 3.82, "Cu–Cu": 3.82}, "lowest_mixture_of_other_formulas": [{"formula": "Y5Rh3", "space_group": "P4/ncc", "share_of_atoms": 0.5, "formation_energy_eV_per_atom": -0.737, "structure_is_by_analogy": true}, {"formula": "YCu2", "space_group": "Imma", "share_of_atoms": 0.375, "formation_energy_eV_per_atom": -0.244, "structure_is_from": "the Materials Project"}, {"formula": "YRh", "space_group": "Pm-3m", "share_of_atoms": 0.125, "formation_energy_eV_per_atom": -0.874, "structure_is_from": "the Materials Project"}], "energy_above_that_mixture_meV_per_atom": 1}, "structure": {"cell": {"a": 4.304, "b": 3.82, "c": 10.386}, "sites": [["Y", "2a", 0, 0, 0], ["Y", "2b", 0.5, 0, 0.2781], ["Rh", "2a", 0, 0, 0.7189], ["Cu", "2b", 0.5, 0, 0.5668]], "relaxed_in": "r²SCAN", "before_relaxation": {"source": "a calculated one from the Alexandria database", "space_group": "Amm2", "cell": {"a": 4.366, "b": 3.814, "c": 10.426}, "sites": [["Y", "2a", 0, 0, 0], ["Y", "2b", 0.5, 0, 0.2787], ["Rh", "2a", 0, 0, 0.7196], ["Cu", "2b", 0.5, 0, 0.5656]]}}, "notes_on_the_results": {"notes": ["The crystal lies 15 meV per atom above another structure of this formula, one from OQMD in space group P2_1/m. That structure has a formation energy of −0.583 eV per atom and 21.4 Å³ per atom, and is listed with 8 atoms in its primitive cell. On its own mesh of k-points, that structure's gap is zero in r²SCAN.", "No lower state came from starting with parallel or opposed spins."]}, "run_times": {"relaxation_and_ground_state": ["The learned potential PET-MAD, first guess at the structure, which DFT may not use (4 atoms): 15 s on 4 vCPUs (AMD EPYC).", "r²SCAN single point, 11 runs: from 9 s (4 atoms, 420 k-points, light settings) to 38 s (8 atoms, 192 k-points, spin-polarised, light settings) on 4 vCPUs (AMD EPYC), summing to 3.5 min.", "r²SCAN relaxation (4 atoms, 480 k-points, 5 steps): 15 s on 4 vCPUs (AMD EPYC).", "r²SCAN relaxation (4 atoms, 2,808 k-points, 7 steps): 27 s on 16 vCPUs (AMD EPYC).", "r²SCAN single point with band energies (4 atoms, 480 k-points, bands at 418 k-points): 25 s on 4 vCPUs (AMD EPYC).", "Together these used 25 vCPU-minutes."]}}